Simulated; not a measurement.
{"formula": "Pb4Fe3O8Cl", "space_group": "P4/mmm", "property": "refractive index and optical absorption", "method": {"name": "r²SCAN+U by independent particles, moved to HSE06's gap, without excitons, local fields, phonons or spin–orbit coupling", "program": "dft", "known_error": "We have no test on magnets, and in our tests on 54 other crystals with direct gaps over 1.2 eV, it missed the refractive index measured below the gap by 3% on average."}, "notes": ["In a magnet one shift for all transitions is crude, and those within an ion's own shell, which colour many such crystals, are missing. If p, d or f levels of Pb form a band edge, spin–orbit coupling mixes them, which can brighten a weak or forbidden transition, though not one that parity forbids, and can shrink the spread between polarisations.", "The onsets share the error of HSE06's gap. In our tests on 44 magnetic insulators of 3d metals, HSE06 missed the measured gap, mostly an edge of absorption, by 0.7 eV on average, and was usually too wide.", "The remaining notes are on the crystal's structure and ground state.", "In our tests on oxides, the gap in r²SCAN with a U missed measured ones by 0.5 eV on average, and was about as often too wide as too narrow.", "With spin–orbit coupling a gap in r²SCAN+U is usually too narrow, so it needn't be nearer the real one than the gap without.", "r²SCAN+U can choose the wrong magnetic order, or give one to a crystal that really has none."], "caution": "Some of these results are doubtful; see the notes after them.", "structure": {"cell": {"a": 3.926, "c": 15.362}, "sites": [["Pb", "2g", 0, 0, 0.1155], ["Pb", "2g", 0, 0, 0.3781], ["Fe", "1c", 0.5, 0.5, 0], ["Fe", "2h", 0.5, 0.5, 0.2552], ["O", "2f", 0, 0.5, 0], ["O", "2h", 0.5, 0.5, 0.1339], ["O", "4i", 0, 0.5, 0.2871], ["Cl", "1d", 0.5, 0.5, 0.5]], "relaxed_in": "r²SCAN+U (U = 2.5 eV on Fe)", "starting_structure": "a calculated one from the Materials Project"}, "values": {"refractive_index_at_long_wavelengths": 2.44, "electronic_permittivity": 5.94, "refractive_index_at_589_nm": 2.57, "refractive_index_at_589_nm_by_polarisation": {"across c": 2.58, "along c": 2.56}, "birefringence_at_long_wavelengths": 0.022, "birefringence_at_589_nm": 0.028, "abbe_number": 13, "onset_of_direct_absorption_at_1_per_μm_eV": 3.2, "onset_above_band_gap_eV": 0.29, "onset_of_direct_absorption_at_10_per_μm_eV": 3.57, "direct_absorption_at_589_nm_per_μm": 0, "efficiency_of_an_ideal_solar_cell_0.5_μm_thick_by_direct_absorption_percent": 2.8}, "ground_state": {"method": "r²SCAN+U", "program": "dft", "energy_above_hull_meV_per_atom": 19, "magnetic_order": "antiferromagnetic"}, "notes_on_the_results": {"notes": ["Every transition is moved up by 0.64 eV, which makes the least direct gap 3.06 eV, as in HSE06. The band gap in HSE06 is 2.92 eV, and without phonons nothing is absorbed between the two.", "The transition across r²SCAN+U's least direct gap is weak: its Kane energy 2|p|²/m is 0.57 eV, as a mean over polarisations (0.86 across c and 0.00 along c). That is summed over the 2 transitions within about 0.03 eV of the lowest. The first transition at that point whose mean Kane energy is 1 eV or more lies 0.47 eV higher.", "Some polarisation reaches 1 per μm at 3.16 eV, and at 3.37 eV all of them do, a spread of 0.20 eV. By axis, it is first reached at 3.16 eV across c and 3.37 eV along c.", "Up to 10 eV, the mean ε₂, smoothed, has peaks of 9.0 at 5.1 eV and 8.7 at 7.0 eV.", "Sunlight (AM1.5G) offers 2.3 mA/cm² above the band gap of 2.92 eV, of which a film 500 nm thick on a mirror, with no reflection at its front, absorbs 1.2 by direct transitions. With only the radiative loss of a perfect absorber with that gap, a film's efficiency would be 2.8%.", "Spin–orbit coupling, which is left out, narrows the band gap by an estimated 0.34 eV, and may move the onsets by as much. The Abbe number would be lower, with the edge so near to blue light. A solar cell's efficiency could be far from this one.", "The remaining notes are on the crystal's structure and ground state.", "The ground state's band edges weren't searched for again with spin–orbit coupling, so its gap with that may be too wide."]}, "run_times": {"this_property": ["HSE06 single point with band energies (32 atoms, 25 k-points, bands at 7 k-points, spin-polarised): 66 s on 32 vCPUs (AMD EPYC).", "r²SCAN+U single point with independent-particle optics, 2 runs (32 atoms, 100 k-points, spin-polarised): 59 s (1 k-point for the optics, 77 empty bands) and 27 min (130 empty bands) on 16 vCPUs (AMD EPYC).", "Together these used 8.1 vCPU-hours."]}}